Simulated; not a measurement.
{"formula": "AgPS", "space_group": "Pnma", "property": "doping limits", "method": {"name": "r²SCAN supercells of the charged native defects, at one k-point, corrected for their size, and set against HSE06's band edges", "program": "VASP 6.6.1, with our DFT code for the band edges and the permittivity, and pydefect 0.10.1 for the correction", "known_error": "Where two crystals' limits differed by 0.75 eV or more, the one with the lower value had reached the higher measured carrier density in 26 of 26 p-type pairs, mostly against three oxides, and 36 of 47 n-type ones, and in wide gaps the limits can be too hopeful by 0.7 eV or more."}, "notes": ["A limit is the Fermi level at which the first of these native defects costs nothing, and says nothing of whether a dopant dissolves or is shallow.", "The remaining notes are on the crystal's structure and ground state.", "r²SCAN puts Cu's and Ag's filled d levels too high, so such a compound's gap is typically 0.6 to 1.1 eV too narrow, and can close."], "structure": {"cell": {"a": 11.992, "b": 3.541, "c": 5.878}, "sites": [["Ag", "4c", 0.1468, 0.25, 0.0913], ["P", "4c", 0.0013, 0.25, 0.3739], ["S", "4c", 0.3428, 0.25, 0.2666]], "relaxed_in": "r²SCAN", "starting_structure": "a calculated one from the Alexandria database"}, "values": {"host_band_gap_eV": 0.89, "p_type_limit_above_valence_band_eV": -0.71, "n_type_limit_below_conduction_band_eV": 0.07, "growth_for_these_limits": "the only one that competing phases leave"}, "ground_state": {"method": "r²SCAN", "program": "our DFT code", "energy_above_hull_meV_per_atom": 35, "magnetic_order": "none"}, "notes_on_the_results": {"notes": ["The limits are from vacancies of Ag, P and S; interstitial Ag, P and S; the antisites Ag on P, Ag on S, P on Ag, P on S, S on Ag and S on P. Net charges are in brackets, with any spin. The elements' usual charges are no guide here, so each is taken with its electrons paired at growing charges of both signs, up to one that is too great for it, and beyond 4 only as far as its ions' full charges lead. Unpaired electrons are tried where one of those states has a level for them. A listed state needn't be the defect's stable one anywhere in the gap, and at a high charge may include carriers that the host traps beside it. A defect that rebuilds its bonds in a way that wasn't calculated may cost less, which would make a limit too hopeful. The supercell has 72 atoms, and its images lie 11.8 Å apart. There, at one mean-value k-point, away from Γ, VASP relaxed 147 defect structures with PBEsol, and then, with r²SCAN, each defect's best at each charge that it held. A relaxation stops, often at its first step in the second functional, once it is predicted to gain under 4 meV more in the first or 8 meV in the second, and that gain is counted. One that runs out of steps may have up to 50 meV left. The size correction (after Kumagai and Oba) uses a static permittivity of 9.6 to 10.6 by axis, from our DFT code's perturbation theory with r²SCAN. That functional gives this crystal a direct gap of only 0.49 eV, so the permittivity is a rough one, from a coarse k-mesh that avoids the points of high symmetry.", "Aligned by the mean electrostatic potential, HSE06's valence-band top lies 0.37 eV below r²SCAN's, and its conduction-band bottom 0.14 eV above r²SCAN's, whose gap is 0.37 eV with the supercell's settings. The chemical potentials are bounded by the crystal's competing phases, calculated in our DFT code with r²SCAN at 0 K. Any lower form of its own formula is ignored. These energies put the crystal 35 meV per atom above its competing phases of other formulas, so it is taken as level with them, which narrows the chemical potentials' range or fixes them.", "p-type limit: −0.71 eV, counted from the valence-band top into the gap, and so inside the band. Only with the Fermi level there would Ag on S (+) cost nothing. This is with chemical potentials, counted from the elements at 0 K, of 0.00 eV for Ag, −0.08 eV for P and −0.51 eV for S, in equilibrium with elemental Ag, solid Ag₃P₁₁ from the Materials Project and solid Ag₃PS₄ from the Materials Project.", "In that growth, with the Fermi level at the valence-band top, the formation energies, in the order in which the donors would pin it, are 0.71 eV for Ag on S (+), 0.77 eV for interstitial Ag (+), 2.15 eV for P on Ag (2+), 3.52 eV for interstitial P (3+), 1.33 eV for the P vacancy (+), 2.78 eV for interstitial S (2+), 2.92 eV for interstitial P (2+, spin 1/2), 1.47 eV for interstitial P (+), 1.49 eV for P on S (+), 1.52 eV for S on P (+), 3.61 eV for Ag on P (2+), 2.30 eV for P on Ag (+, spin 1/2) and 2.31 eV for interstitial S (+, spin 1/2). Where a defect costs more at a greater charge, by these energies it never takes that charge with the Fermi level in the gap. Ag on S (+) has 1 P at 2.43 Å and 3 Ag at 2.79 to 2.92 Å, where S had 1 P at 2.07 Å and 3 Ag at 2.57 to 2.61 Å, and lies 0.3 Å off the site.", "n-type limit: 0.07 eV, counted from the conduction-band bottom into the gap. With the Fermi level there, the Ag vacancy (−) costs nothing. By HSE06's edges that is too near the edge to tell whether n-type doping is hindered. This is in the same growth.", "In that growth, with the Fermi level at the conduction-band bottom, the formation energies, in the order in which the acceptors would pin it, are −0.07 eV for the Ag vacancy (−), 0.46 eV for S on Ag (−), 0.47 eV for P on S (−), 1.14 eV for Ag on P (2−), 2.42 eV for the P vacancy (3−), 1.80 eV for P on Ag (2−), 1.94 eV for the P vacancy (2−, spin 1/2), 1.11 eV for the P vacancy (−), 3.52 eV for interstitial Ag (3−), 1.19 eV for interstitial P (−), 1.55 eV for S on P (−), 1.58 eV for Ag on P (−, spin 1/2), 3.18 eV for interstitial S (2−), 1.71 eV for interstitial Ag (−), 1.96 eV for Ag on S (−) and 1.99 eV for P on Ag (−, spin 1/2). Where a defect costs more at a greater charge, by these energies it never takes that charge with the Fermi level in the gap. Around the Ag vacancy (−), its nearest P (at first 2.41 Å away) moves about 0.1 Å inwards, and its 3 nearest S (at first 2.57 to 2.61 Å away) move about 0.15 Å inwards.", "The Ag vacancy (+), the P vacancy (3+), the P vacancy (2+), the S vacancy (2+), the S vacancy (+), interstitial Ag (3+), interstitial Ag (2+), interstitial P (5+), interstitial P (4+), interstitial S (4+), interstitial S (3+), Ag on P (4+), Ag on P (+), Ag on P (3+), Ag on S (3+), Ag on S (2+), P on Ag (4+), P on Ag (3+), P on S (3+), P on S (2+), S on Ag (+), S on P (3+) and S on P (2+) are left out, since each doesn't hold that charge here, and takes electrons from the valence band or from distant atoms. The Ag vacancy (3−), the Ag vacancy (2−), the P vacancy (5−), the P vacancy (4−), the S vacancy (2−), the S vacancy (−), interstitial Ag (2−), interstitial P (3−), interstitial P (2−), interstitial S (4−), interstitial S (3−), Ag on P (4−), Ag on P (3−), Ag on S (3−), Ag on S (2−), P on Ag (4−), P on Ag (3−), P on S (3−), P on S (2−), S on Ag (3−), S on Ag (2−), S on P (3−) and S on P (2−) are left out, since each doesn't hold that charge here, and gives electrons to the conduction band or to distant atoms. Whether a defect holds a charge was tested only in PBEsol or r²SCAN, so a state that is left out might be held with the Fermi level between r²SCAN's band edge and HSE06's. Both limits lie beyond r²SCAN's own band edges, so such a state could pin the Fermi level sooner. A hole or an electron in a wide orbital that is made of a band's own states is taken to move with that band's edge from r²SCAN to HSE06. The formation energies above include that change, which is 1.49 eV for Ag on P (2+), 0.37 eV for P on Ag (+, spin 1/2), 0.75 eV for P on S (+), 0.57 eV for interstitial Ag (3−), 0.37 eV for Ag on P (−, spin 1/2) and 0.29 eV for Ag on S (−). Far inside a band, a charge state that wasn't calculated can form first. So may one that the defect doesn't hold at the band's edge. Such a limit can therefore be too hopeful, by up to about 1 eV."]}, "run_times": {"this_property": ["Our DFT code, r²SCAN single point (12 atoms, 48 k-points): 8 s on 4 vCPUs (AMD EPYC).", "Our DFT code, HSE06 single point with band energies (12 atoms, 64 k-points, bands at 1 k-point): 65 s on 16 vCPUs (AMD EPYC).", "Our DFT code, HSE06 single point (12 atoms, 64 k-points): 46 s on 16 vCPUs (AMD EPYC).", "Our DFT code, r²SCAN single point with band energies (12 atoms, 120 k-points, bands at 4 k-points): 10 s on 4 vCPUs (AMD EPYC).", "Our DFT code, r²SCAN DFPT permittivity and Born charges with their ground state (12 atoms, 30 k-points): 1.8 min on 16 vCPUs (AMD EPYC).", "Our DFT code, r²SCAN DFPT Γ-point phonons with their ground state (12 atoms, 30 k-points): 6.3 min on 16 vCPUs (AMD EPYC).", "pydefect, finite-size charge corrections, 176 runs: 2 to 3 s each on 4 vCPUs, summing to 7.6 min.", "Its runs, timed or not, include those on the perfect crystal, and any on an element, but not those behind its hull of competing phases."]}}